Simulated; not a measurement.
{"formula": "CuGaSeS", "space_group": "Cc", "property": "phonon spectrum", "method": {"name": "harmonic phonons by finite displacements in r²SCAN", "program": "The DFT code for the forces and phonopy 4.13 for the dynamical matrices, with our own scripts for the force constants, their interpolation and the sums", "known_error": "In our tests of r²SCAN on insulators without moments, the highest optical frequency at Γ, without any longitudinal shift, was typically 1.3% from the measured one (91 crystals) and the entropy at 298 K 1.2% (62), with nine in ten within about 6 and 4%, but one soft polar mode was 30% too low. Those tests had phonopy's usual interpolation, and not this one, which hasn't been tested against measurement. It's least sure for the softest sound waves, which it can make too stiff or too soft, and so for the displacements, above all in layers, chains or molecules."}, "notes": ["The force constants are from frozen waves at 6 distinct wavevectors, on a superlattice that is at least 10 Å across.", "The LO–TO splitting is from Born charges and ε∞ found by perturbation theory with r²SCAN.", "The optical frequencies at Γ are without the shift of the longitudinal modes.", "The sums over the modes are given whether or not the crystal survives to each temperature, and leave out anharmonicity and thermal expansion.", "An instability between the calculated wavevectors could be missed, as could a weak one to a uniform strain.", "The Debye temperature is that of a Debye spectrum with the same mean frequency, and can lie far from the usual one, which rests on the sound waves.", "Wavevectors q are in the reciprocal axes of the conventional cell. After ≡ comes the shortest equivalent one.", "The remaining notes are on the crystal's structure and ground state.", "r²SCAN puts Cu's and Ag's filled d levels too high, so such a compound's gap is typically 0.6 to 1.1 eV too narrow, and can close."], "values": {"has_imaginary_modes": false, "highest_frequency_cm-1": 367, "optical_frequencies_at_gamma_cm-1": [74, 74, 95, 98, 109, 110, 154, 156, 181, 186, 190, 220, 229, 241, 249, 279, 284, 312, 331, 338, 340], "highest_longitudinal_frequency_at_gamma_cm-1": 367, "frequencies_at_zone_boundary_cm-1": {"q = (1, 0, 0) ≡ (0, 1, 0)": [59, 63, 64, 66, 69, 73, 97, 101, 144, 145, 158, 176, 180, 184, 227, 237, 242, 254, 277, 284, 318, 336, 338, 340], "q = (1, 0, 1/2)": [60, 60, 65, 65, 72, 72, 99, 99, 144, 144, 166, 166, 184, 184, 228, 228, 248, 248, 285, 285, 323, 323, 342, 342], "q = (1/2, 1/2, 1/2)": [62, 68, 76, 80, 83, 93, 103, 106, 133, 137, 156, 166, 181, 184, 218, 232, 242, 251, 278, 285, 327, 332, 343, 349], "q = (1/2, 1/2, 0)": [62, 67, 76, 80, 85, 90, 106, 108, 127, 135, 152, 171, 180, 192, 221, 227, 246, 250, 282, 283, 322, 339, 341, 345], "q = (0, 0, 1/2)": [65, 65, 72, 72, 83, 83, 88, 88, 132, 132, 162, 162, 185, 185, 232, 232, 252, 252, 284, 284, 324, 324, 348, 348]}, "dispersion_cm-1": {"(ζ, 0, 0)": {"ζ = 0": [0, 0, 0, 74, 74, 95, 98, 109, 110, 153, 156, 181, 186, 190, 221, 229, 249, 261, 281, 284, 319, 331, 338, 340], "ζ = 1/4*": [32, 32, 65, 74, 78, 91, 95, 106, 109, 152, 157, 181, 181, 190, 223, 228, 249, 258, 282, 283, 321, 332, 339, 340], "ζ = 1/2*": [52, 53, 73, 78, 83, 90, 102, 103, 118, 148, 155, 175, 180, 190, 223, 228, 249, 253, 282, 283, 322, 334, 340, 341], "ζ = 3/4*": [59, 61, 70, 75, 78, 79, 93, 99, 143, 145, 154, 175, 180, 187, 223, 235, 246, 251, 279, 283, 320, 336, 339, 341], "ζ = 1": [59, 63, 64, 66, 69, 73, 97, 101, 144, 145, 158, 176, 180, 184, 227, 237, 242, 254, 277, 284, 318, 336, 338, 340]}, "(0, ζ, 0)": {"ζ = 0": [0, 0, 0, 74, 74, 95, 99, 109, 110, 154, 156, 181, 188, 190, 220, 231, 241, 255, 279, 289, 312, 338, 340, 348], "ζ = 1/4*": [25, 33, 51, 73, 78, 91, 99, 106, 110, 153, 155, 180, 188, 189, 219, 231, 242, 253, 279, 288, 314, 338, 340, 348], "ζ = 1/2*": [45, 59, 70, 76, 85, 91, 98, 101, 109, 151, 155, 177, 185, 188, 219, 233, 243, 252, 278, 286, 317, 338, 340, 346], "ζ = 3/4*": [59, 63, 67, 72, 77, 81, 91, 106, 127, 150, 157, 175, 182, 186, 224, 236, 243, 253, 277, 285, 318, 338, 339, 342], "ζ = 1": [59, 63, 64, 66, 69, 73, 97, 101, 144, 145, 158, 176, 180, 184, 227, 237, 242, 254, 277, 284, 318, 336, 338, 340]}, "(0, 0, ζ)": {"ζ = 0": [0, 0, 0, 74, 74, 96, 98, 109, 110, 153, 156, 186, 186, 190, 220, 229, 249, 253, 281, 284, 312, 331, 338, 359], "ζ = 1/8*": [22, 22, 36, 74, 74, 95, 97, 106, 107, 154, 157, 185, 186, 187, 221, 230, 249, 253, 282, 283, 313, 330, 340, 358], "ζ = 1/4*": [42, 42, 66, 73, 76, 92, 93, 101, 101, 155, 159, 177, 185, 186, 225, 232, 251, 253, 282, 284, 317, 328, 342, 355], "ζ = 3/8*": [58, 58, 71, 72, 85, 88, 89, 93, 108, 150, 161, 166, 185, 185, 229, 233, 252, 253, 283, 284, 321, 326, 344, 351], "ζ = 1/2": [65, 65, 72, 72, 83, 83, 88, 88, 132, 132, 162, 162, 185, 185, 232, 232, 252, 252, 284, 284, 324, 324, 348, 348]}}, "density_of_states": {"bin_width_cm-1": 20, "percent_of_modes": [0, 1, 3, 14, 11, 6, 2, 8, 4, 8, 1, 8, 8, 2, 7, 1, 8, 7, 0]}, "mean_frequency_cm-1": 186, "mean_frequency_by_element_cm-1": {"Cu": 119, "Ga": 177, "Se": 167, "S": 280}, "debye_temperature_of_the_mean_frequency_K": 356, "widest_gap_cm-1": 26, "branch_groups": [{"branches": 14, "range_cm-1": [0, 192], "kinetic_energy_percent": {"Cu": 40, "Se": 28, "Ga": 25}}, {"branches": 4, "range_cm-1": [218, 262], "kinetic_energy_percent": {"Se": 51, "Ga": 41}}, {"branches": 2, "range_cm-1": [277, 289], "kinetic_energy_percent": {"S": 83, "Cu": 12}}, {"branches": 4, "range_cm-1": [312, 367], "kinetic_energy_percent": {"S": 79, "Ga": 19}}], "zero_point_energy_meV_per_atom": 34.5, "vibrational_free_energy_meV_per_atom": {"50 K": 34, "100 K": 30, "200 K": 11, "298 K": -17, "600 K": -148, "1000 K": -381}, "vibrational_entropy_J_per_K_mol_atoms": {"50 K": 3.8, "100 K": 11.3, "200 K": 23.8, "298 K": 32.6, "600 K": 49.3, "1000 K": 61.9}, "isochoric_heat_capacity_J_per_K_mol_atoms": {"50 K": 7.2, "100 K": 14.6, "200 K": 21.0, "298 K": 23.0, "600 K": 24.4, "1000 K": 24.8}, "isochoric_specific_heat_at_298_K_J_per_g_K": 0.377, "mean_on_site_force_constant_N_per_m": {"Cu": 65, "Ga": 162, "Se": 151, "S": 161}, "rms_displacement_along_one_axis_at_298_K_Å": {"Cu": 0.12, "Ga": 0.093, "Se": 0.09, "S": 0.09}, "rms_displacement_along_one_axis_at_0_K_Å": {"Cu": 0.052, "Ga": 0.043, "Se": 0.041, "S": 0.049}, "rms_displacement_by_axis_at_298_K_Å": {"Cu": {"a": 0.12, "b": 0.121, "c": 0.121}, "Ga": {"a": 0.094, "b": 0.094, "c": 0.092}, "Se": {"a": 0.089, "b": 0.089, "c": 0.093}, "S": {"a": 0.09, "b": 0.09, "c": 0.088}}}, "structure": {"cell": {"a": 7.725, "b": 7.727, "c": 6.614, "beta": 125.33}, "sites": [["Cu", "4a", 0, 0.1403, 0], ["Ga", "4a", 0.0201, 0.3806, 0.5007], ["Se", "4a", 0.1366, 0.1216, 0.7502], ["S", "4a", 0.139, 0.3764, 0.2509]], "relaxed_in": "r²SCAN", "starting_structure": "a calculated one from the Open Quantum Materials Database"}, "ground_state": {"method": "r²SCAN", "program": "dft", "energy_above_hull_meV_per_atom": 5, "magnetic_order": "none"}, "notes_on_the_results": {"notes": ["For the interpolation, each force constant, apart from the dipoles' part, which is summed by Ewald's method, is shared among its pair's periodic images, with weights that fall as the seventh power of their distance, and the shares are then adjusted to meet Born and Huang's conditions of rotational invariance and zero stress. That leaves the modes at the superlattice's own wavevectors as they were calculated.", "The zone's boundary is listed only where a wave doubles the cell. The softest mode there has 55% of its kinetic energy on Cu and 34% on Se. Cu moves furthest.", "The dispersion's lines are in the reciprocal axes of the conventional cell, and run from Γ up to the wave that doubles the primitive cell. A point with * is interpolated, which is least sure for the lowest branches, and can make a real mode imaginary, or an imaginary one real. At ζ = 0 the longitudinal modes have their shift for that direction."]}, "run_times": {"this_property": ["r²SCAN single point (8 atoms, 384 k-points): 50 s on 4 vCPUs (AMD EPYC).", "r²SCAN single point, 110 runs: from 15 s (8 atoms, 384 k-points) to 86 s (16 atoms, 192 k-points) on 16 vCPUs, summing to 76 min.", "r²SCAN DFPT permittivity and Born charges with their ground state (8 atoms, 128 k-points, further k-points of its own for the field's response): 72 s on 16 vCPUs (AMD EPYC).", "phonopy, phonon spectrum and thermal properties from given force constants (8 atoms): 2 s on 4 vCPUs (AMD EPYC).", "phonopy, phonon spectrum and thermal properties from given force constants (8 atoms): 12 s on 1 vCPU (Intel Xeon).", "phonopy, phonon density of states from given force constants (8 atoms): 5 s on 1 vCPU (Intel Xeon).", "phonopy, phonon dispersion from given force constants (8 atoms): 1 s on 1 vCPU (Intel Xeon).", "Together these used 21 vCPU-hours."]}}